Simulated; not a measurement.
{"formula": "BiCrIrO6", "space_group": "P4_2nm", "property": "Mössbauer parameters", "of": {"nucleus": "193Ir"}, "method": {"name": "r²SCAN", "program": "dft", "known_error": "These runs use the DFT code's usual PAW data, as the ground state did."}, "notes": ["The hyperfine field rests on the calculated magnetic order, leaves out its orbital and dipolar parts, which can be as large, and isn't given as a value. It has hardly been tested at this nucleus, and may be several times off.", "Spin–orbit coupling is left out, which can move the gradients at and beside Bi and Ir. In our tests it moved some heavy elements' by next to nothing, and Bi's in Bi₂Se₃ by over half.", "The gradients are those of the magnetic state, whose order, uneven filling of the orbitals or slight distortion can give a site a gradient or an asymmetry that the structure's symmetry forbids.", "The gradient at Ir depends on how its open d shell is filled, which spin–orbit coupling, left out here, can change. In our tests on four salts of Fe with nearly degenerate d orbitals, the splittings were mostly 1.6 to 3 times too large.", "Where the asymmetry is near 1, the signs and Vzz's axis say little.", "The remaining notes are on the crystal's structure and ground state.", "The magnetic orders were compared without spin–orbit coupling, which is strong on Ir, and can change which is lowest.", "r²SCAN+U can choose the wrong magnetic order, or give one to a crystal that really has none."], "caution": "The crystal's structure or ground state is in some doubt; see the notes after the results.", "structure": {"cell": {"a": 4.664, "c": 9.565}, "sites": [["Bi", "2a", 0, 0, 0], ["Cr", "2a", 0, 0, 0.3324], ["Ir", "2a", 0, 0, 0.6674], ["O", "4c", 0.1778, 0.1778, 0.498], ["O", "4c", 0.1986, 0.1986, 0.8223], ["O", "4c", 0.2035, 0.2035, 0.1775]], "relaxed_in": "r²SCAN+U (U = 1 eV on Cr)", "starting_structure": "a calculated one from the Alexandria database"}, "values": {"sites": {"Ir": {"isomer_shift_mm_per_s": -0.67, "quadrupole_splitting_mm_per_s": -3.68, "Vzz_1e21_V_per_m2": -21.0, "asymmetry": 0.93, "Vzz_axis": "along c", "contact_hyperfine_field_T": null}}}, "ground_state": {"method": "r²SCAN+U", "program": "dft", "energy_above_hull_meV_per_atom": 101, "magnetic_order": "ferrimagnetic"}, "notes_on_the_results": {"notes": ["The parameters are for atoms at rest. Velocities are for the γ ray of 73 keV. They are calculated without the U, on the structure and in the magnetic order that r²SCAN+U gave. The splitting has the sign of eQVzz, for the ground level's tabulated quadrupole moment Q of +751 mb (Stone, IAEA, INDC(NDS)-0833, 2021).", "At Ir the calculation gives a contact hyperfine field of +38.8 T, counted as positive along the crystal's net spin moment.", "By Löwdin's projections in the DFT code, Ir's d orbitals hold 6.89 electrons, and dxy + dx²−y² − (dxz + dyz)/2 − dz² is −0.13, with z along the axis of Vzz. These counts move charge from anions to cations, so they compare only between sites with like neighbours, and to about 0.03 electron. A positive imbalance makes Vzz more positive, but uneven p orbitals, which aren't counted, often outweigh it.", "The isomer shift is against Ir metal, from the density at the nucleus by a straight line that is fitted to the measured shifts of 7 sites. So few sites make the known error itself unsure, and five of them are complex ions, which we calculated in salts of our own choice.", "The remaining notes are on the crystal's structure and ground state.", "The electrons with a U may settle in several states, and this is the lowest that a search found in this cell.", "The crystal comes out as a metal with its U, which suits insulators: a U favours moments, and an order of charges or orbitals that would open a gap can be missed."]}, "run_times": {"this_property": ["r²SCAN single point with electric field gradients (18 atoms, 968 k-points, spin-polarised): 2.5 min on 4 vCPUs (Intel Xeon).", "r²SCAN single point with electric field gradients on a coarser k-mesh as a check (18 atoms, 432 k-points, spin-polarised): 5.0 min on 4 vCPUs (Intel Xeon).", "r²SCAN single point (18 atoms, 75 k-points, spin-polarised): 32 s on 4 vCPUs (AMD EPYC).", "r²SCAN single point, 2 runs (18 atoms, 432 k-points, spin-polarised): 36 to 49 s each on 16 vCPUs.", "Together these used 55 vCPU-minutes."]}}